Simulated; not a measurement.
{"material": "amorphous SiO₂/largely crystalline HfO₂ with an oxide layer of 50% B and 50% Ca", "family": "dipole layers between amorphous silica and largely crystalline hafnia", "design": {"dopant": "Ca", "codopant": "B", "share": 50}, "added_cations_1e14_per_cm2": {"B": 3.63, "Ca": 3.63}, "method": "Learned potentials made this structure. NEP89 quenched the two films, and PET-MAD relaxed them, and then, with every mass set to 25 u, melted the middle of the stack at 5000 K, held it at 3200 K for 4.5 ps, cooled it to 1400 K in 9 ps and then to 100 K, and relaxed it. r²SCAN at 500 eV (PAW, Γ point, dipole correction) then relaxed it for up to 12 steps, towards 0.12 eV/Å. Atoms tagged 0 stayed where the potentials put them, and those tagged 2 moved as one body. The undoped stacks' and crystalline oxides' values were calculated beforehand in the DFT code, with the same PAW files. A threshold shift is the vacuum step of a blank, which is the same stack with a layer of HfO₂, less this stack's.", "check_against_measurements": "This method missed its check: for six elements, differences between mean shifts were 0.32 V off, where 0.25 was allowed and predicting no change gives 0.44. That supports a large change's direction, and not its size. The other quantities are unchecked. No measured shift was compared for B. No measured shift was compared for Ca.", "limits": "There is no silicon channel, gate metal or fixed charge, and the layer was put at the interface by hand. The potentials have no explicit long-range electrostatics. PET-MAD's energies favour large dipoles more than r²SCAN's do, so it probably exaggerates differences between layers. The slab's free faces can set its gap. The melt's height is fixed by an assumed volume for each oxide, which the added thickness mostly repeats.", "note": "This is one small glass. Its step scatters from glass to glass by 0.6 to 1.2 V, depending on the layer, so only the mean of many is a prediction. A state's shares are as the DFT code divides it among the atoms, and another division would give other shares.", "zero_of_the_shifts": "The blank only adds HfO₂ to HfO₂, which should shift nothing, yet its vacuum step lies 0.26 ± 0.05 V from that of the stack with no layer, for an unknown cause. So the zero of these shifts is unsure by about that much, and those from the blank were mostly more negative than the measured ones.", "threshold_shift_of_all_cells_V": {"mean": -0.657, "standard_error": 0.076, "cells": 128, "mean_from_the_stack_with_no_layer": -0.392}, "r2SCAN": {"vacuum_step_hafnia_less_silica_eV": 0.085, "slab_gap_eV": 3.801, "highest_filled_state_shares": {"Si": 0.01, "O": 0.95, "Hf": 0.04, "Ca": 0.0, "B": 0.0}, "lowest_empty_state_shares": {"Si": 0.42, "O": 0.56, "Hf": 0.0, "Ca": 0.01, "B": 0.0}, "threshold_shift_V": -1.625, "largest_force_left_eV_per_angstrom": 0.052, "dopants": {"B": {"effective_coordination_number": 3.2, "oxygen_bond_angstrom": 1.391, "share_of_its_oxygens_on_Si": 0.5, "share_of_its_oxygens_on_Hf": 0.25}, "Ca": {"effective_coordination_number": 4.93, "oxygen_bond_angstrom": 2.332, "share_of_its_oxygens_on_Si": 0.67, "share_of_its_oxygens_on_Hf": 0.33}}, "Si_O_Si_bridges": 42, "oxygens_on_one_Si": 12, "O_O_bonds": 0}, "structure_from_the_learned_potentials": {"cell_angstrom": [10.5, 10.5, 29.0], "elements": "Si O Si O O O O Si Si Si O Si Si O O O O O Si O O O Si Si O O Si O O Si Si O Si O O O O O Si O O Si O O O O O Si Si O O O O Si Si O O O O O O Si Si O O O O Si O Si O O O Hf Hf O Hf Hf O Hf Hf O O O O O O O O O Hf Hf Hf O O O O O O O Hf Hf Hf Hf O O O O Hf O O O Hf O O Hf O O O O O Hf O O O O O Hf O O O O Hf O Hf Hf Hf Hf O O O O O Hf Ca O B Ca O O O O O O O Ca B O B O Ca B", "tags": "111110010000110110011101010101100001001110000101001011000001110010111011222111211211211111222111121211121212111112122212112122121112111112111221111111111111111111", "positions_angstrom": [[6.38, 6.829, 9.781], [1.276, 2.985, 14.053], [1.819, 4.706, 10.725], [10.461, 9.714, 11.645], [8.022, 10.119, 10.422], [4.228, 0.771, 6.084], [3.615, 0.023, 8.439], [10.033, 6.311, 10.162], [8.544, 1.323, 6.2], [1.654, 8.799, 6.705], [7.317, 7.693, 6.182], [6.32, 3.353, 6.237], [9.011, 9.072, 11.296], [9.119, 5.024, 10.509], [10.498, 6.438, 8.626], [6.383, 8.125, 10.772], [9.26, 7.677, 10.511], [3.289, 8.769, 6.536], [4.272, 9.977, 7.054], [9.995, 0.708, 9.619], [10.432, 1.731, 12.156], [8.162, 8.756, 12.625], [1.027, 1.058, 5.916], [5.876, 2.87, 9.29], [3.034, 5.487, 8.102], [5.384, 1.713, 10.264], [7.544, 6.204, 6.824], [4.986, 1.301, 14.774], [8.376, 9.32, 8.065], [3.448, 1.305, 14.213], [7.678, 4.405, 10.799], [3.107, 3.1, 7.211], [0.102, 6.146, 7.046], [7.594, 2.522, 5.652], [7.888, 10.376, 5.785], [6.626, 5.631, 10.827], [9.104, 5.886, 6.517], [1.35, 9.315, 8.246], [0.33, 0.673, 10.997], [7.366, 3.576, 12.169], [0.855, 5.991, 11.014], [2.081, 4.222, 7.746], [1.308, 1.248, 7.521], [0.946, 4.78, 6.738], [2.177, 1.953, 5.138], [3.154, 0.191, 13.025], [8.712, 1.345, 7.845], [7.787, 4.125, 13.684], [7.343, 9.203, 6.785], [6.665, 4.953, 6.244], [2.398, 1.08, 15.398], [1.139, 9.95, 5.658], [5.847, 10.064, 12.428], [4.052, 5.507, 9.332], [8.544, 0.18, 8.969], [5.803, 9.532, 7.176], [6.145, 2.661, 7.715], [0.892, 7.412, 6.396], [7.179, 6.339, 8.403], [7.399, 3.309, 9.686], [1.514, 3.931, 9.282], [10.298, 2.505, 13.648], [2.012, 0.276, 8.633], [4.918, 3.121, 5.4], [4.935, 4.183, 9.313], [10.025, 1.533, 5.556], [1.858, 0.646, 10.238], [6.548, 8.652, 12.367], [4.862, 6.889, 9.224], [3.613, 2.255, 5.911], [3.269, 5.475, 10.745], [9.559, 1.667, 14.809], [2.079, 9.642, 22.013], [9.085, 7.971, 23.144], [0.346, 5.534, 21.535], [0.362, 8.815, 19.769], [9.084, 2.62, 20.904], [9.195, 2.348, 16.745], [9.094, 4.545, 22.041], [3.938, 5.513, 17.536], [5.56, 7.96, 19.417], [7.335, 6.726, 23.272], [8.241, 4.097, 17.002], [7.526, 1.006, 20.728], [5.583, 1.579, 22.718], [0.424, 1.104, 17.013], [5.586, 9.802, 18.248], [7.373, 6.258, 19.477], [3.689, 6.024, 15.539], [5.46, 6.934, 17.734], [3.826, 0.243, 22.551], [7.327, 0.243, 22.562], [5.582, 7.979, 23.137], [3.827, 8.94, 19.827], [3.855, 3.628, 20.504], [3.461, 3.722, 15.828], [2.025, 1.808, 18.944], [3.837, 9.165, 23.854], [9.109, 9.749, 18.247], [9.085, 1.575, 22.734], [0.318, 0.268, 18.864], [2.044, 2.516, 16.98], [3.953, 0.412, 18.821], [3.845, 5.538, 21.534], [3.743, 6.3, 19.535], [2.084, 1.579, 22.716], [9.138, 1.822, 18.836], [2.074, 7.072, 21.337], [7.268, 5.75, 17.397], [3.767, 1.095, 20.737], [0.303, 3.72, 16.754], [4.023, 1.725, 17.268], [2.092, 2.662, 20.907], [5.596, 4.551, 22.031], [1.882, 6.996, 17.531], [0.324, 0.241, 22.561], [5.576, 7.071, 21.331], [3.835, 6.724, 23.274], [6.794, 3.297, 14.641], [0.331, 9.161, 23.862], [5.701, 1.684, 19.156], [7.321, 0.33, 18.778], [7.324, 9.164, 23.862], [9.229, 6.705, 17.615], [2.094, 4.549, 22.032], [0.336, 6.72, 23.28], [7.349, 3.61, 20.515], [7.35, 5.535, 21.533], [0.331, 3.618, 20.482], [7.271, 1.412, 16.903], [2.779, 4.811, 13.755], [5.584, 9.644, 22.002], [5.673, 2.493, 16.335], [7.351, 8.878, 19.756], [0.535, 5.513, 17.757], [9.071, 7.862, 19.344], [5.591, 2.654, 20.929], [2.081, 7.974, 23.142], [9.378, 3.873, 13.616], [0.339, 6.175, 19.602], [0.304, 1.073, 20.74], [9.088, 7.068, 21.336], [9.079, 9.638, 22.016], [2.148, 7.916, 19.381], [1.482, 9.634, 15.953], [6.045, 7.549, 13.506], [2.324, 3.494, 13.191], [3.613, 6.885, 13.312], [2.483, 8.7, 14.217], [2.129, 9.789, 18.175], [3.277, 8.61, 11.976], [6.962, 6.689, 15.614], [1.815, 3.628, 11.862], [7.534, 5.713, 13.566], [2.297, 4.414, 18.057], [4.24, 10.284, 10.838], [6.87, 6.669, 14.296], [5.589, 4.343, 17.354], [2.915, 9.308, 13.088], [3.498, 2.618, 13.244], [5.941, 1.809, 12.711], [3.294, 4.815, 15.024]]}, "structure_after_r2SCAN": {"cell_angstrom": [10.5, 10.5, 29.0], "elements": "Si O Si O O O O Si Si Si O Si Si O O O O O Si O O O Si Si O O Si O O Si Si O Si O O O O O Si O O Si O O O O O Si Si O O O O Si Si O O O O O O Si Si O O O O Si O Si O O O Hf Hf O Hf Hf O Hf Hf O O O O O O O O O Hf Hf Hf O O O O O O O Hf Hf Hf Hf O O O O Hf O O O Hf O O Hf O O O O O Hf O O O O O Hf O O O O Hf O Hf Hf Hf Hf O O O O O Hf Ca O B Ca O O O O O O O Ca B O B O Ca B", "tags": "111110010000110110011101010101100001001110000101001011000001110010111011222111211211211111222111121211121212111112122212112122121112111112111221111111111111111111", "positions_angstrom": [[6.408, 6.747, 9.805], [1.425, 2.808, 13.959], [1.84, 4.614, 10.722], [10.512, 9.708, 11.619], [8.062, 10.11, 10.432], [4.228, 0.771, 6.084], [3.615, 0.023, 8.439], [10.073, 6.278, 10.168], [8.544, 1.323, 6.2], [1.654, 8.799, 6.705], [7.317, 7.693, 6.182], [6.32, 3.353, 6.237], [9.064, 9.056, 11.292], [9.125, 5.006, 10.438], [10.498, 6.438, 8.626], [6.51, 8.03, 10.778], [9.337, 7.656, 10.533], [3.289, 8.769, 6.536], [4.272, 9.977, 7.054], [10.021, 0.676, 9.578], [10.433, 1.744, 12.058], [8.243, 8.733, 12.633], [1.027, 1.058, 5.916], [5.885, 2.835, 9.29], [3.034, 5.487, 8.102], [5.46, 1.631, 10.231], [7.544, 6.204, 6.824], [5.146, 1.079, 14.649], [8.376, 9.32, 8.065], [3.617, 1.044, 14.086], [7.727, 4.338, 10.78], [3.107, 3.1, 7.211], [0.102, 6.146, 7.046], [7.594, 2.522, 5.652], [7.888, 10.376, 5.785], [6.62, 5.518, 10.83], [9.104, 5.886, 6.517], [1.35, 9.315, 8.246], [0.356, 0.659, 10.955], [7.556, 3.43, 12.114], [0.855, 5.873, 11.047], [2.081, 4.222, 7.746], [1.308, 1.248, 7.521], [0.946, 4.78, 6.738], [2.177, 1.953, 5.138], [3.25, -0.083, 12.934], [8.712, 1.345, 7.845], [7.915, 3.977, 13.649], [7.343, 9.203, 6.785], [6.665, 4.953, 6.244], [2.55, 0.827, 15.25], [1.139, 9.95, 5.658], [5.904, 9.958, 12.384], [4.052, 5.465, 9.338], [8.544, 0.18, 8.969], [5.803, 9.532, 7.176], [6.145, 2.661, 7.715], [0.892, 7.412, 6.396], [7.179, 6.339, 8.403], [7.413, 3.286, 9.637], [1.51, 3.899, 9.257], [10.417, 2.411, 13.592], [2.012, 0.276, 8.633], [4.918, 3.121, 5.4], [4.898, 4.113, 9.328], [10.025, 1.533, 5.556], [1.882, 0.634, 10.229], [6.634, 8.565, 12.374], [4.885, 6.832, 9.268], [3.613, 2.255, 5.911], [3.263, 5.434, 10.744], [9.692, 1.489, 14.681], [2.334, 9.331, 21.847], [9.34, 7.659, 22.977], [0.601, 5.223, 21.369], [0.607, 8.522, 19.617], [9.337, 2.32, 20.758], [9.388, 2.065, 16.645], [9.35, 4.233, 21.875], [4.172, 5.248, 17.39], [5.796, 7.675, 19.274], [7.591, 6.414, 23.105], [8.424, 3.808, 16.842], [7.713, 0.726, 20.564], [5.839, 1.267, 22.552], [0.624, 0.803, 16.864], [5.815, 9.511, 18.119], [7.631, 5.965, 19.317], [4.031, 5.726, 15.358], [5.701, 6.645, 17.591], [4.082, -0.068, 22.384], [7.583, -0.069, 22.396], [5.838, 7.668, 22.971], [4.055, 8.643, 19.686], [4.11, 3.327, 20.336], [3.7, 3.426, 15.674], [2.242, 1.499, 18.8], [4.093, 8.854, 23.687], [9.345, 9.447, 18.094], [9.341, 1.263, 22.568], [0.555, -0.032, 18.719], [2.248, 2.227, 16.846], [4.171, 0.098, 18.669], [4.101, 5.226, 21.368], [3.99, 6.006, 19.377], [2.34, 1.267, 22.55], [9.359, 1.514, 18.704], [2.33, 6.76, 21.171], [7.509, 5.484, 17.265], [4.046, 0.799, 20.57], [0.497, 3.42, 16.666], [4.199, 1.399, 17.116], [2.348, 2.364, 20.756], [5.851, 4.24, 21.864], [2.168, 6.683, 17.354], [0.58, -0.071, 22.394], [5.831, 6.76, 21.165], [4.091, 6.412, 23.108], [6.909, 3.112, 14.551], [0.586, 8.849, 23.696], [5.942, 1.447, 18.908], [7.553, 0.03, 18.62], [7.58, 8.852, 23.696], [9.485, 6.401, 17.475], [2.35, 4.237, 21.866], [0.591, 6.408, 23.114], [7.607, 3.318, 20.345], [7.606, 5.224, 21.367], [0.581, 3.32, 20.315], [7.499, 1.096, 16.742], [3.012, 4.546, 13.625], [5.84, 9.332, 21.835], [5.865, 2.202, 16.294], [7.593, 8.583, 19.607], [0.79, 5.226, 17.594], [9.315, 7.575, 19.193], [5.856, 2.341, 20.752], [2.337, 7.663, 22.976], [9.52, 3.796, 13.645], [0.633, 5.889, 19.434], [0.543, 0.774, 20.586], [9.344, 6.756, 21.169], [9.334, 9.327, 21.85], [2.387, 7.606, 19.224], [1.655, 9.361, 15.806], [6.183, 7.436, 13.494], [2.484, 3.264, 13.082], [3.806, 6.621, 13.165], [2.621, 8.378, 14.067], [2.363, 9.484, 18.014], [3.455, 8.376, 11.838], [7.275, 6.562, 15.534], [1.946, 3.45, 11.763], [7.581, 5.544, 13.456], [2.542, 4.116, 17.89], [4.285, 10.196, 10.814], [7.039, 6.537, 14.237], [5.812, 4.071, 17.236], [3.054, 9.026, 12.963], [3.615, 2.332, 13.074], [6.104, 1.686, 12.662], [3.577, 4.526, 14.877]]}, "run_times": ["melt and quench of 2 cells with the learned potential PET-MAD, 64 runs (162 atoms): 2,116 to 6,489 s each on 4 vCPUs (AMD EPYC, Intel Xeon).", "r²SCAN relaxation, 128 runs (162 atoms): 113 to 1,052 s each on 16 vCPUs (AMD EPYC, Intel Xeon).", "HSE06 single point, 4 runs (162 atoms): 430 to 796 s each on 16 vCPUs (AMD EPYC, Intel Xeon)."]}